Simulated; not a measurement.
{"formula": "Tl4Si5O12", "space_group": "C2/c", "property": "band gap under pressure", "method": {"name": "r²SCAN, from cells of slightly less and more volume with the shape and atoms relaxed, at 0 K", "program": "dft", "known_error": "In our tests of r²SCAN on nine mostly stiff crystals without moments, the gap's dE/d ln V was on average 1.0 eV from the measured one and its dE/dP 7 meV per GPa, though a soft crystal's error per GPa can be many times that."}, "notes": ["The slopes leave out spin–orbit coupling, which can change them.", "The remaining notes are on the crystal's structure and ground state.", "The gap in r²SCAN is typically 20 to 30% too narrow, by our tests.", "With spin–orbit coupling a gap in r²SCAN is usually too narrow, so it needn't be nearer the real one than the gap without."], "caution": "Some of these results are doubtful; see the notes after them.", "values": {"gap_slope_with_pressure_meV_per_GPa": 7.8, "gap_slope_with_log_volume_eV": -0.19, "least_direct_gap_slope_with_log_volume_eV": -0.45, "hydrostatic_bulk_modulus_GPa": 24.0}, "structure": {"cell": {"a": 9.233, "b": 11.665, "c": 13.212, "beta": 94.71}, "sites": [["Tl", "8f", 0.1018, 0.0297, 0.3771], ["Tl", "8f", 0.1683, 0.202, 0.6307], ["Si", "4e", 0, 0.4899, 0.25], ["Si", "8f", 0.0574, 0.3048, 0.0814], ["Si", "8f", 0.2261, 0.3926, 0.8974], ["O", "8f", 0.0512, 0.4127, 0.1588], ["O", "8f", 0.0936, 0.238, 0.4377], ["O", "8f", 0.1061, 0.3557, 0.9748], ["O", "8f", 0.1352, 0.4304, 0.7911], ["O", "8f", 0.1652, 0.0093, 0.0592], ["O", "8f", 0.1865, 0.2226, 0.1327]], "relaxed_in": "r²SCAN", "starting_structure": "a measured one from the Crystallography Open Database"}, "ground_state": {"method": "r²SCAN", "program": "dft", "energy_above_hull_meV_per_atom": 0, "band_gap_eV": 3.58, "band_gap_with_spin_orbit_eV": 3.44, "magnetic_order": "none"}, "notes_on_the_results": {"notes": ["With 2% less and more volume (steps of 0.02 in ln V), and the shape and atoms relaxed, the pressure changes by +0.48 and −0.48 GPa, which is a bulk modulus of 24.0 GPa. Each 1% of volume changes a by 0.15%, b by 0.10% and c by 0.80%, and the angles too.", "The r²SCAN gap changes by +5 meV when squeezed and by −2 meV when stretched, so dE/d ln V is −0.19 eV and dE/dP is 7.8 meV per GPa. The two sides differ, so that slope is rough.", "The least direct gap changes by +12 meV when squeezed and by −6 meV when stretched, so its dE/d ln V is −0.45 eV and its dE/dP is 18.9 meV per GPa. The two sides differ, so that slope is rough.", "Its elastic constants didn't settle whether the structure is mechanically stable, and these results are for it with its symmetry kept.", "A slope of under 1 eV in the volume is within the method's error, so even its sign is unsure.", "The remaining notes are on the crystal's structure and ground state.", "The ground state's band edges weren't searched for again with spin–orbit coupling, so its gap with that may be too wide."]}, "run_times": {"this_property": ["r²SCAN relaxation in a fixed cell, 9 runs (42 atoms, 75 k-points): from 43 s (5 steps) to 80 s (6 steps) on 16 vCPUs (AMD EPYC), summing to 8.2 min.", "r²SCAN single point with band energies, 3 runs (42 atoms, 18 k-points): from 15 s (bands at 28 k-points) to 16 s (bands at 27 k-points) on 16 vCPUs (AMD EPYC), summing to 46 s.", "Together these used 2.4 vCPU-hours."]}}